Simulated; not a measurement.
{"formula": "La5Al2Sn", "space_group": "I4/mcm", "property": "Mössbauer parameters", "of": {"nucleus": "119Sn"}, "method": {"name": "r²SCAN", "program": "dft", "known_error": "These runs use the DFT code's usual PAW data, as the ground state did."}, "notes": ["The parameters are for atoms at rest. Velocities are for the γ ray of 23.87 keV. The splitting has the sign of eQVzz, for the excited level's tabulated quadrupole moment Q of −132 mb (Stone, IAEA, INDC(NDS)-0833, 2021).", "The hyperfine field rests on the calculated magnetic order, leaves out its orbital and dipolar parts, and isn't given as a value. At Sb in Pd₂MnSb it was 15% too large (Phys. Rev. C 13, OSTI 7362589).", "The isomer shift is against CaSnO₃ or SnO₂, from the density at the nucleus by a straight line that is fitted to the measured shifts of 27 sites. How well it ranks similar crystals hasn't been tested.", "Spin–orbit coupling is left out, which can move the gradients at and beside Sn. In our tests it moved some heavy elements' by next to nothing, and Bi's in Bi₂Se₃ by over half.", "The gradients are those of the magnetic state, whose order, uneven filling of the orbitals or slight distortion can give a site a gradient or an asymmetry that the structure's symmetry forbids.", "The remaining notes are on the crystal's structure and ground state.", "r²SCAN can give a metal moments that are too large, or that the real one lacks, and can choose the wrong order."], "values": {"sites": {"Sn": {"isomer_shift_mm_per_s": 1.81, "quadrupole_splitting_mm_per_s": 0.38, "Vzz_1e21_V_per_m2": -4.6, "asymmetry": 0, "Vzz_axis": "along c (towards a neighbouring La)", "contact_hyperfine_field_T": null}}}, "structure": {"cell": {"a": 8.549, "c": 13.993}, "sites": [["La", "4c", 0, 0, 0], ["La", "16l", 0.1729, 0.6729, 0.1487], ["Al", "8h", 0.3842, 0.8842, 0], ["Sn", "4a", 0, 0, 0.25]], "relaxed_in": "r²SCAN", "starting_structure": "a calculated one from the Alexandria database"}, "ground_state": {"method": "r²SCAN", "program": "dft", "energy_above_hull_meV_per_atom": 5, "magnetic_order": "ferromagnetic"}, "notes_on_the_results": {"notes": ["At Sn the calculation gives a contact hyperfine field of +0.3 T, counted as positive along the crystal's net spin moment."]}, "run_times": {"this_property": ["r²SCAN single point with electric field gradients (16 atoms, 432 k-points, spin-polarised): 2.1 min on 16 vCPUs (Intel Xeon).", "r²SCAN single point with electric field gradients on a coarser k-mesh as a check (16 atoms, 200 k-points, spin-polarised): 5.2 min on 4 vCPUs (Intel Xeon).", "Together these used 55 vCPU-minutes."]}}